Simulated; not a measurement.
{"material": "amorphous Sc₂O₃ on Ge", "family": "amorphous oxides melted in DFT on cubic channels", "design": {"channel": "Ge", "host": "Sc", "guest": null, "share": 0.4, "nitrogen": 0}, "what": "one periodic stack of amorphous Sc₂O₃ and Ge(001), with two interfaces", "formula": "Sc52Ge88O94", "method": "A stack is periodic, with two abrupt interfaces on Ge(001), and has no native oxide, interlayer, hydrogen or fixed charge. The insulator has just enough extra anions to take the electrons of the faces' cut bonds. The insulator was first melted and quenched between the faces by the learned potential PET-MAD. It was melted again by Langevin dynamics in r²SCAN (420 eV, Γ point, steps of 3 fs, every mass set to 25 u), for 3.6 ps at 4500 K, and cooled over 8.1 ps. The channel was held as the potential had left it, and its outer three planes were freed below 1100 K. Then r²SCAN relaxed it for up to about eight steps at one k-point, with the channel's inner planes held, and lined up the two sides by the potentials at their atoms. The insulator's edges are medians over 6 cells of the glass alone, which PET-MAD quenched and r²SCAN relaxed. They are from PBE0 with 1/ε∞ of exact exchange, in one snapshot of PET-MAD's zero-point and 300 K vibrations. The channel's edges are HSE06's at r²SCAN's lattice, with the valence edge raised as spin–orbit coupling raises r²SCAN's. The code is our DFT code, but for the channel's lattice and spin–orbit shift and the glass's ε∞, which are VASP's.", "check_against_measurements": {"summary": "This method failed its check, on eight pairs whose measured values were already known, all by internal photoemission in one group. The insulator's conduction edge over the channel's valence edge was 0.46 eV off about its mean miss (root mean square), where 0.35 was asked. The same stacks gave about 0.6 without the DFT melt, and one value for every pair would give 0.22. The edge lay 0.4 eV too low on silicon, on average, with ZrO₂'s 0.9 eV too low, and 0.4 eV too high on Ge and GaAs. Barriers for holes weren't scored. The channel's gap, which the barrier for electrons subtracts, is unchecked, as are the density, the permittivity and the bonds.", "properties": {}}, "caveats": ["The channel's faces keep much of the shape that the potential gave them. In trials, about three quarters of silicon's bonds to the insulator outlasted the DFT melt, and a third of Ge's and GaAs's. A silica-rich glass may melt only in part, as half or more of a silica layer's bonds outlasted it too.", "A stack has a gap if r²SCAN gives it over 0.3 eV at its one k-point. The others are averaged in, and the mean is unsound if they are the majority.", "By our own rule, a cell is partly crystallised if its cations' strongest Bragg peak is over half a perfect crystal's. Glassy ones have 0.15 to 0.4 of it, and some lie between.", "The hybrid's gaps of these glasses can miss those of real films by about 2 eV either way. Silica's is 9.9 eV against a measured 8.9 (Afanas'ev and Stesmans, 2000)."], "this_stack": {"electron_barrier_ev": 2.041, "hole_barrier_ev": 3.118, "r2scan_gap_at_one_k_point_ev": 0.752}, "mean_of_all_stacks": {"electron_barrier_ev": 2.434, "hole_barrier_ev": 2.725, "percent_with_a_gap": 100.0}, "partly_crystallised": false, "strongest_bragg_peak_of_the_cations": 0.34, "mean_atom_of_the_channel_faces": {"bonds_to_insulator_anions": 2.0, "bonds_to_insulator_cations": 0.0, "bonds_along_the_face": 0.125, "share_with_under_four_bonds": 0.062}, "largest_force_left_ev_angstrom": 0.094, "without_the_dft_melt": {"electron_barrier_ev": 2.248, "hole_barrier_ev": 2.911}, "share_of_face_bonds_that_outlasted_the_dft_melt": 0.36, "share_of_insulator_bonds_that_outlasted_it": 0.13, "oxygen_oxygen_bonds": 0, "structure_from_learned_potential": {"lattice_angstrom": [[11.361, 0.0, 0.0], [0.0, 11.361, 0.0], [0.0, 0.0, 31.838]], "sites_fractional": [["Ge", 0.9911, 0.9812, 0.4536], ["Ge", 0.2539, 0.272, 0.4452], ["Ge", 0.0294, 0.5325, 0.4389], ["Ge", 0.248, 0.7371, 0.4367], ["Ge", 0.5008, 0.0271, 0.458], ["Ge", 0.7184, 0.2331, 0.4571], ["Ge", 0.4685, 0.475, 0.4466], ["Ge", 0.7798, 0.7672, 0.4481], ["Ge", 0.1253, 0.3793, 0.3977], ["Ge", 0.3736, 0.128, 0.405], ["Ge", 0.1229, 0.8817, 0.4015], ["Ge", 0.3819, 0.6171, 0.397], ["Ge", 0.6216, 0.37, 0.4058], ["Ge", 0.8708, 0.1262, 0.4106], ["Ge", 0.6203, 0.8802, 0.4109], ["Ge", 0.8787, 0.6357, 0.3985], ["Ge", 0.9932, 0.2466, 0.3597], ["Ge", 0.252, 0.0036, 0.3585], ["Ge", 0.0043, 0.7562, 0.3551], ["Ge", 0.2508, 0.5001, 0.3541], ["Ge", 0.4999, 0.2495, 0.3584], ["Ge", 0.7486, 0.0009, 0.3618], ["Ge", 0.5065, 0.7554, 0.3592], ["Ge", 0.7486, 0.4984, 0.3597], ["Ge", 0.125, 0.125, 0.3122], ["Ge", 0.375, 0.375, 0.3122], ["Ge", 0.125, 0.625, 0.3122], ["Ge", 0.375, 0.875, 0.3122], ["Ge", 0.625, 0.125, 0.3122], ["Ge", 0.875, 0.375, 0.3122], ["Ge", 0.625, 0.625, 0.3122], ["Ge", 0.875, 0.875, 0.3122], ["Ge", 0.0, 0.0, 0.2676], ["Ge", 0.25, 0.25, 0.2676], ["Ge", 0.0, 0.5, 0.2676], ["Ge", 0.25, 0.75, 0.2676], ["Ge", 0.5, 0.0, 0.2676], ["Ge", 0.75, 0.25, 0.2676], ["Ge", 0.5, 0.5, 0.2676], ["Ge", 0.75, 0.75, 0.2676], ["Ge", 0.125, 0.375, 0.223], ["Ge", 0.375, 0.125, 0.223], ["Ge", 0.125, 0.875, 0.223], ["Ge", 0.375, 0.625, 0.223], ["Ge", 0.625, 0.375, 0.223], ["Ge", 0.875, 0.125, 0.223], ["Ge", 0.625, 0.875, 0.223], ["Ge", 0.875, 0.625, 0.223], ["Ge", 0.0, 0.25, 0.1784], ["Ge", 0.25, 0.0, 0.1784], ["Ge", 0.0, 0.75, 0.1784], ["Ge", 0.25, 0.5, 0.1784], ["Ge", 0.5, 0.25, 0.1784], ["Ge", 0.75, 0.0, 0.1784], ["Ge", 0.5, 0.75, 0.1784], ["Ge", 0.75, 0.5, 0.1784], ["Ge", 0.125, 0.125, 0.1338], ["Ge", 0.375, 0.375, 0.1338], ["Ge", 0.125, 0.625, 0.1338], ["Ge", 0.375, 0.875, 0.1338], ["Ge", 0.625, 0.125, 0.1338], ["Ge", 0.875, 0.375, 0.1338], ["Ge", 0.625, 0.625, 0.1338], ["Ge", 0.875, 0.875, 0.1338], ["Ge", 0.9986, 0.0068, 0.0899], ["Ge", 0.2571, 0.242, 0.0873], ["Ge", 0.006, 0.4999, 0.0871], ["Ge", 0.2539, 0.7438, 0.0881], ["Ge", 0.5084, 0.9973, 0.0862], ["Ge", 0.7501, 0.2488, 0.0881], ["Ge", 0.4988, 0.5007, 0.0855], ["Ge", 0.7533, 0.7451, 0.087], ["Ge", 0.1293, 0.365, 0.0435], ["Ge", 0.3925, 0.1257, 0.0395], ["Ge", 0.1435, 0.8915, 0.0493], ["Ge", 0.3622, 0.6121, 0.0382], ["Ge", 0.6304, 0.3787, 0.0406], ["Ge", 0.8488, 0.0989, 0.0444], ["Ge", 0.6252, 0.8603, 0.0397], ["Ge", 0.8887, 0.6329, 0.0407], ["Ge", 0.9752, 0.2455, 0.0103], ["Ge", 0.2901, 0.9723, 0.9973], ["Ge", 0.0095, 0.7934, 0.0033], ["Ge", 0.2568, 0.4604, 0.9892], ["Ge", 0.4937, 0.2714, 0.9924], ["Ge", 0.7656, 0.9251, 0.9838], ["Ge", 0.4792, 0.7476, 0.9947], ["Ge", 0.7807, 0.4859, 0.9967], ["O", 0.858, 0.364, 0.83], ["Sc", 0.7565, 0.3591, 0.5604], ["Sc", 0.7244, 0.9946, 0.8065], ["Sc", 0.6162, 0.6431, 0.5266], ["O", 0.7438, 0.0572, 0.9582], ["O", 0.747, 0.4732, 0.7192], ["O", 0.2337, 0.0144, 0.9474], ["Sc", 0.624, 0.6763, 0.8169], ["Sc", 0.9881, 0.7129, 0.6553], ["O", 0.6818, 0.1509, 0.834], ["O", 0.7347, 0.5365, 0.5553], ["O", 0.3261, 0.7145, 0.682], ["O", 0.3798, 0.1199, 0.8326], ["O", 0.7101, 0.4297, 0.6273], ["Sc", 0.9032, 0.8774, 0.9028], ["Sc", 0.3638, 0.9912, 0.79], ["Sc", 0.2665, 0.5441, 0.6782], ["O", 0.0672, 0.9537, 0.894], ["O", 0.519, 0.2965, 0.8614], ["Sc", 0.1695, 0.0986, 0.5431], ["Sc", 0.5753, 0.1401, 0.6981], ["O", 0.9275, 0.6108, 0.602], ["Sc", 0.5155, 0.2034, 0.8037], ["O", 0.8739, 0.8818, 0.4658], ["O", 0.3271, 0.0983, 0.5793], ["O", 0.1844, 0.485, 0.9398], ["Sc", 0.2073, 0.8575, 0.9087], ["O", 0.978, 0.4798, 0.4874], ["Sc", 0.5729, 0.8961, 0.7344], ["Sc", 0.0618, 0.6204, 0.9185], ["O", 0.1761, 0.693, 0.8831], ["Sc", 0.8334, 0.3994, 0.7688], ["Sc", 0.2826, 0.6765, 0.8333], ["Sc", 0.8523, 0.1075, 0.7261], ["O", 0.138, 0.4897, 0.7239], ["Sc", 0.2265, 0.7933, 0.62], ["Sc", 0.048, 0.473, 0.6104], ["O", 0.9276, 0.9124, 0.9789], ["O", 0.0, 0.4687, 0.8905], ["O", 0.3593, 0.3746, 0.4672], ["O", 0.4471, 0.1089, 0.7478], ["O", 0.1524, 0.1803, 0.6663], ["O", 0.3956, 0.3369, 0.5862], ["O", 0.4063, 0.8347, 0.6082], ["Sc", 0.1167, 0.1227, 0.9149], ["O", 0.0539, 0.9966, 0.5035], ["O", 0.0218, 0.2354, 0.8767], ["Sc", 0.8873, 0.5482, 0.8476], ["O", 0.1471, 0.2591, 0.5705], ["O", 0.0471, 0.8456, 0.6236], ["O", 0.6122, 0.2684, 0.5774], ["Sc", 0.7594, 0.5993, 0.6199], ["O", 0.7722, 0.2988, 0.502], ["Sc", 0.4159, 0.1845, 0.8916], ["Sc", 0.0725, 0.0197, 0.6476], ["O", 0.3685, 0.8483, 0.9726], ["Sc", 0.8746, 0.1724, 0.8432], ["O", 0.2065, 0.8424, 0.5591], ["Sc", 0.0722, 0.6255, 0.7551], ["Sc", 0.1647, 0.3824, 0.8794], ["O", 0.9365, 0.4007, 0.5633], ["O", 0.9199, 0.5658, 0.785], ["Sc", 0.6897, 0.6725, 0.917], ["O", 0.4027, 0.849, 0.7481], ["O", 0.5185, 0.0302, 0.8975], ["O", 0.342, 0.6521, 0.5591], ["Sc", 0.4839, 0.7059, 0.6444], ["O", 0.4471, 0.6786, 0.815], ["O", 0.4235, 0.0108, 0.5062], ["O", 0.2238, 0.4736, 0.8293], ["O", 0.2096, 0.2712, 0.741], ["O", 0.433, 0.3406, 0.7785], ["O", 0.02, 0.2082, 0.9579], ["Sc", 0.1835, 0.6796, 0.5264], ["O", 0.7754, 0.2624, 0.8975], ["O", 0.6293, 0.7118, 0.6055], ["O", 0.0719, 0.7457, 0.7114], ["O", 0.8193, 0.6807, 0.6735], ["O", 0.092, 0.7548, 0.9574], ["O", 0.3966, 0.164, 0.6609], ["Sc", 0.9934, 0.8872, 0.5595], ["O", 0.2474, 0.2393, 0.9001], ["O", 0.057, 0.0442, 0.5848], ["O", 0.8223, 0.8831, 0.5694], ["O", 0.3048, 0.7767, 0.4859], ["Sc", 0.233, 0.8431, 0.7199], ["O", 0.7623, 0.8159, 0.9416], ["O", 0.5455, 0.6819, 0.9514], ["O", 0.5989, 0.1411, 0.4797], ["Sc", 0.4931, 0.1518, 0.5531], ["O", 0.5379, 0.2163, 0.9439], ["Sc", 0.536, 0.3675, 0.627], ["O", 0.5623, 0.8091, 0.5307], ["O", 0.1659, 0.2299, 0.4888], ["Sc", 0.9175, 0.3302, 0.9212], ["O", 0.3777, 0.3689, 0.9752], ["Sc", 0.0786, 0.322, 0.6989], ["Sc", 0.2784, 0.4087, 0.7705], ["Sc", 0.6711, 0.1143, 0.9075], ["Sc", 0.3869, 0.8408, 0.5395], ["O", 0.6844, 0.0364, 0.7439], ["Sc", 0.2828, 0.1334, 0.713], ["Sc", 0.4963, 0.8884, 0.8647], ["O", 0.8167, 0.0002, 0.8704], ["O", 0.155, 0.5036, 0.5521], ["Sc", 0.267, 0.2409, 0.6181], ["O", 0.9189, 0.2887, 0.7301], ["O", 0.3777, 0.5104, 0.7286], ["O", 0.5431, 0.9458, 0.8073], ["O", 0.5682, 0.7277, 0.7007], ["O", 0.9623, 0.3952, 0.6568], ["O", 0.766, 0.6762, 0.4931], ["O", 0.5405, 0.9732, 0.6771], ["Sc", 0.6796, 0.3577, 0.8499], ["O", 0.5218, 0.5433, 0.4913], ["O", 0.7719, 0.5247, 0.9433], ["Sc", 0.6579, 0.8785, 0.579], ["O", 0.5581, 0.3249, 0.6875], ["Sc", 0.7958, 0.3497, 0.6764], ["O", 0.9572, 0.0213, 0.6912], ["O", 0.3201, 0.8586, 0.8578], ["O", 0.0129, 0.7219, 0.5302], ["O", 0.7447, 0.1845, 0.6818], ["O", 0.6286, 0.774, 0.8689], ["O", 0.5545, 0.0253, 0.5873], ["Sc", 0.553, 0.4197, 0.7415], ["Sc", 0.0764, 0.3603, 0.5264], ["O", 0.9162, 0.6989, 0.8843], ["O", 0.1472, 0.628, 0.6342], ["O", 0.1479, 0.6267, 0.4596], ["O", 0.5886, 0.5827, 0.7631], ["O", 0.2134, 0.4101, 0.6385], ["O", 0.6637, 0.3397, 0.7843], ["O", 0.4332, 0.5329, 0.6353], ["Sc", 0.3157, 0.4958, 0.585], ["Sc", 0.7195, 0.6581, 0.7253], ["Sc", 0.4192, 0.0024, 0.6318], ["O", 0.2246, 0.6983, 0.7748], ["Sc", 0.4312, 0.6712, 0.7478], ["O", 0.8884, 0.3679, 0.9861], ["O", 0.7088, 0.5469, 0.8538], ["O", 0.2423, 0.9413, 0.6625], ["Sc", 0.9024, 0.589, 0.5337], ["O", 0.7025, 0.7876, 0.7712], ["O", 0.2262, 0.9988, 0.7498], ["O", 0.8772, 0.0842, 0.7905]]}, "structure_after_r2scan_melt": {"lattice_angstrom": [[11.361, 0.0, 0.0], [0.0, 11.361, 0.0], [0.0, 0.0, 31.838]], "sites_fractional": [["Ge", 0.9714, 0.976, 0.4636], ["Ge", 0.2485, 0.2742, 0.4487], ["Ge", 0.0333, 0.5241, 0.4475], ["Ge", 0.2395, 0.7294, 0.4536], ["Ge", 0.5024, 0.0195, 0.4605], ["Ge", 0.6775, 0.2369, 0.463], ["Ge", 0.4568, 0.4686, 0.4544], ["Ge", 0.7858, 0.7454, 0.4473], ["Ge", 0.1316, 0.3864, 0.3985], ["Ge", 0.3665, 0.1221, 0.4092], ["Ge", 0.1228, 0.8732, 0.4107], ["Ge", 0.3716, 0.6186, 0.4056], ["Ge", 0.6116, 0.38, 0.4092], ["Ge", 0.8846, 0.1233, 0.4131], ["Ge", 0.6404, 0.8511, 0.4057], ["Ge", 0.8907, 0.6188, 0.4004], ["Ge", 0.0006, 0.2498, 0.361], ["Ge", 0.246, 0.9968, 0.3615], ["Ge", 0.0029, 0.7565, 0.3584], ["Ge", 0.2515, 0.5065, 0.3546], ["Ge", 0.4942, 0.2481, 0.3608], ["Ge", 0.7474, 0.0042, 0.3625], ["Ge", 0.5012, 0.745, 0.3592], ["Ge", 0.7452, 0.4967, 0.3606], ["Ge", 0.125, 0.125, 0.3122], ["Ge", 0.375, 0.375, 0.3122], ["Ge", 0.125, 0.625, 0.3122], ["Ge", 0.375, 0.875, 0.3122], ["Ge", 0.625, 0.125, 0.3122], ["Ge", 0.875, 0.375, 0.3122], ["Ge", 0.625, 0.625, 0.3122], ["Ge", 0.875, 0.875, 0.3122], ["Ge", 0.0, 0.0, 0.2676], ["Ge", 0.25, 0.25, 0.2676], ["Ge", 0.0, 0.5, 0.2676], ["Ge", 0.25, 0.75, 0.2676], ["Ge", 0.5, 0.0, 0.2676], ["Ge", 0.75, 0.25, 0.2676], ["Ge", 0.5, 0.5, 0.2676], ["Ge", 0.75, 0.75, 0.2676], ["Ge", 0.125, 0.375, 0.223], ["Ge", 0.375, 0.125, 0.223], ["Ge", 0.125, 0.875, 0.223], ["Ge", 0.375, 0.625, 0.223], ["Ge", 0.625, 0.375, 0.223], ["Ge", 0.875, 0.125, 0.223], ["Ge", 0.625, 0.875, 0.223], ["Ge", 0.875, 0.625, 0.223], ["Ge", 0.0, 0.25, 0.1784], ["Ge", 0.25, 0.0, 0.1784], ["Ge", 0.0, 0.75, 0.1784], ["Ge", 0.25, 0.5, 0.1784], ["Ge", 0.5, 0.25, 0.1784], ["Ge", 0.75, 0.0, 0.1784], ["Ge", 0.5, 0.75, 0.1784], ["Ge", 0.75, 0.5, 0.1784], ["Ge", 0.125, 0.125, 0.1338], ["Ge", 0.375, 0.375, 0.1338], ["Ge", 0.125, 0.625, 0.1338], ["Ge", 0.375, 0.875, 0.1338], ["Ge", 0.625, 0.125, 0.1338], ["Ge", 0.875, 0.375, 0.1338], ["Ge", 0.625, 0.625, 0.1338], ["Ge", 0.875, 0.875, 0.1338], ["Ge", 0.0032, 0.0036, 0.0859], ["Ge", 0.2498, 0.2421, 0.0865], ["Ge", 0.0079, 0.4953, 0.0866], ["Ge", 0.2568, 0.7467, 0.0875], ["Ge", 0.5127, 0.996, 0.0864], ["Ge", 0.751, 0.2438, 0.0876], ["Ge", 0.5076, 0.5005, 0.0885], ["Ge", 0.7567, 0.7412, 0.0854], ["Ge", 0.1294, 0.3696, 0.0376], ["Ge", 0.3919, 0.1235, 0.0407], ["Ge", 0.1388, 0.8797, 0.042], ["Ge", 0.3745, 0.6105, 0.0416], ["Ge", 0.6404, 0.3787, 0.0411], ["Ge", 0.868, 0.119, 0.0372], ["Ge", 0.6324, 0.8679, 0.0367], ["Ge", 0.8827, 0.6172, 0.0399], ["Ge", 0.9771, 0.2644, 0.9858], ["Ge", 0.2905, 0.9819, 0.9921], ["Ge", 0.0029, 0.7683, 0.9989], ["Ge", 0.3131, 0.437, 0.9974], ["Ge", 0.4883, 0.2821, 0.0006], ["Ge", 0.7718, 0.9454, 0.9742], ["Ge", 0.4821, 0.7474, 0.9935], ["Ge", 0.7625, 0.4913, 0.9893], ["O", 0.3165, 0.8539, 0.7171], ["Sc", 0.7892, 0.5209, 0.5321], ["Sc", 0.8714, 0.4578, 0.8941], ["Sc", 0.971, 0.2937, 0.5093], ["O", 0.4482, 0.4796, 0.854], ["O", 0.8465, 0.146, 0.7946], ["O", 0.2946, 0.2221, 0.8837], ["Sc", 0.2341, 0.4817, 0.7468], ["Sc", 0.8671, 0.6952, 0.8437], ["O", 0.8878, 0.5013, 0.8295], ["O", 0.541, 0.1495, 0.5879], ["O", 0.6154, 0.5651, 0.8008], ["O", 0.2565, 0.2958, 0.7545], ["O", 0.0147, 0.3173, 0.6676], ["Sc", 0.4614, 0.7703, 0.7338], ["Sc", 0.8684, 0.325, 0.8042], ["Sc", 0.2126, 0.5952, 0.6385], ["O", 0.0453, 0.3346, 0.8016], ["O", 0.2521, 0.5331, 0.8071], ["Sc", 0.4463, 0.5098, 0.5707], ["Sc", 0.5902, 0.9838, 0.5787], ["O", 0.6176, 0.8059, 0.5546], ["Sc", 0.6572, 0.1468, 0.8092], ["O", 0.8693, 0.853, 0.4799], ["O", 0.0427, 0.7062, 0.8327], ["O", 0.0819, 0.7043, 0.9582], ["Sc", 0.071, 0.5205, 0.8191], ["O", 0.8379, 0.2292, 0.459], ["Sc", 0.0507, 0.9127, 0.8373], ["Sc", 0.4307, 0.9773, 0.8004], ["O", 0.1503, 0.875, 0.8882], ["Sc", 0.6138, 0.4313, 0.8436], ["Sc", 0.6897, 0.6624, 0.9183], ["Sc", 0.6491, 0.8052, 0.7966], ["O", 0.6932, 0.7516, 0.8604], ["Sc", 0.1138, 0.0894, 0.56], ["Sc", 0.8949, 0.6599, 0.626], ["O", 0.6966, 0.4929, 0.8942], ["O", 0.8599, 0.3653, 0.9619], ["O", 0.4226, 0.3354, 0.5774], ["O", 0.4327, 0.9062, 0.6007], ["O", 0.6742, 0.9643, 0.6386], ["O", 0.8007, 0.1922, 0.6107], ["O", 0.1607, 0.9261, 0.5733], ["Sc", 0.7405, 0.9209, 0.8806], ["O", 0.0598, 0.2745, 0.5693], ["O", 0.2787, 0.4951, 0.6843], ["Sc", 0.7057, 0.2223, 0.9151], ["O", 0.2738, 0.1691, 0.5519], ["O", 0.4645, 0.7771, 0.8015], ["O", 0.7906, 0.9291, 0.7152], ["Sc", 0.8945, 0.0425, 0.7491], ["O", 0.1299, 0.2624, 0.4838], ["Sc", 0.3872, 0.1854, 0.7401], ["Sc", 0.8392, 0.0138, 0.6165], ["O", 0.3819, 0.8567, 0.9708], ["Sc", 0.1667, 0.9448, 0.7306], ["O", 0.0599, 0.1133, 0.731], ["Sc", 0.429, 0.6026, 0.8083], ["Sc", 0.0999, 0.6914, 0.8975], ["O", 0.6479, 0.4835, 0.5713], ["O", 0.5917, 0.1894, 0.8697], ["Sc", 0.1567, 0.1306, 0.9001], ["O", 0.5155, 0.8078, 0.6727], ["O", 0.6395, 0.7189, 0.7362], ["O", 0.0173, 0.9098, 0.7728], ["Sc", 0.4394, 0.1984, 0.5364], ["O", 0.0635, 0.5565, 0.7456], ["O", 0.4863, 0.0311, 0.5157], ["O", 0.045, 0.5837, 0.6478], ["O", 0.4747, 0.3177, 0.7073], ["O", 0.8095, 0.2991, 0.8709], ["O", 0.4038, 0.5866, 0.7449], ["Sc", 0.5103, 0.7298, 0.5085], ["O", 0.2805, 0.0394, 0.9388], ["O", 0.9442, 0.4646, 0.4888], ["O", 0.8254, 0.7193, 0.7819], ["O", 0.5411, 0.868, 0.4536], ["O", 0.9192, 0.8959, 0.9802], ["O", 0.3741, 0.3419, 0.4774], ["Sc", 0.7907, 0.808, 0.5428], ["O", 0.2677, 0.2376, 0.6409], ["O", 0.8603, 0.6513, 0.5623], ["O", 0.8955, 0.8788, 0.8602], ["O", 0.6194, 0.2658, 0.5136], ["Sc", 0.9248, 0.313, 0.6108], ["O", 0.6724, 0.3231, 0.7934], ["O", 0.5352, 0.228, 0.9495], ["O", 0.6413, 0.0898, 0.449], ["Sc", 0.3005, 0.8235, 0.5682], ["O", 0.4951, 0.141, 0.7852], ["Sc", 0.454, 0.4941, 0.6935], ["O", 0.4305, 0.6895, 0.5653], ["O", 0.0049, 0.0574, 0.5096], ["Sc", 0.3161, 0.8569, 0.9024], ["O", 0.2959, 0.4663, 0.9455], ["Sc", 0.1389, 0.1915, 0.7866], ["Sc", 0.9571, 0.4731, 0.6935], ["Sc", 0.433, 0.1404, 0.8982], ["Sc", 0.5405, 0.7383, 0.6148], ["O", 0.1047, 0.5105, 0.8803], ["Sc", 0.4583, 0.2321, 0.6426], ["Sc", 0.9794, 0.7346, 0.7417], ["O", 0.8801, 0.635, 0.9035], ["O", 0.2052, 0.0038, 0.6705], ["Sc", 0.6679, 0.3238, 0.7268], ["O", 0.6109, 0.3286, 0.638], ["O", 0.2424, 0.7718, 0.6263], ["O", 0.5445, 0.9271, 0.7494], ["O", 0.0621, 0.8273, 0.697], ["O", 0.6361, 0.4936, 0.703], ["O", 0.7151, 0.6789, 0.4925], ["O", 0.6554, 0.9684, 0.8248], ["Sc", 0.2893, 0.5001, 0.8857], ["O", 0.323, 0.7771, 0.4986], ["O", 0.7242, 0.8334, 0.9381], ["Sc", 0.6682, 0.5009, 0.6378], ["O", 0.4578, 0.0867, 0.6819], ["Sc", 0.369, 0.9275, 0.6621], ["O", 0.834, 0.4125, 0.74], ["O", 0.4029, 0.9781, 0.8651], ["O", 0.7693, 0.9766, 0.5615], ["O", 0.7081, 0.685, 0.6329], ["O", 0.5348, 0.6708, 0.9497], ["O", 0.486, 0.552, 0.5011], ["Sc", 0.7273, 0.7836, 0.6869], ["Sc", 0.2401, 0.3226, 0.5845], ["O", 0.8489, 0.4704, 0.6365], ["O", 0.8371, 0.3555, 0.5508], ["O", 0.1316, 0.6267, 0.4717], ["O", 0.4899, 0.5665, 0.6337], ["O", 0.2638, 0.4984, 0.5898], ["O", 0.0485, 0.2098, 0.9417], ["O", 0.8603, 0.6588, 0.7002], ["Sc", 0.6739, 0.288, 0.5779], ["Sc", 0.7383, 0.577, 0.7529], ["Sc", 0.6276, 0.019, 0.7016], ["O", 0.7064, 0.1544, 0.7242], ["Sc", 0.0915, 0.89, 0.6352], ["O", 0.7542, 0.0557, 0.9318], ["O", 0.2843, 0.0515, 0.7699], ["O", 0.0228, 0.0758, 0.6236], ["Sc", 0.1185, 0.1698, 0.6686], ["O", 0.286, 0.6819, 0.889], ["O", 0.9203, 0.8419, 0.6196], ["O", 0.1022, 0.0899, 0.8414]]}, "structure_after_r2scan": {"lattice_angstrom": [[11.361, 0.0, 0.0], [0.0, 11.361, 0.0], [0.0, 0.0, 31.838]], "sites_fractional": [["Ge", 0.9703, 0.9759, 0.4624], ["Ge", 0.2425, 0.2742, 0.4484], ["Ge", 0.0294, 0.5284, 0.4475], ["Ge", 0.2403, 0.7317, 0.4542], ["Ge", 0.497, 0.0226, 0.4621], ["Ge", 0.6755, 0.239, 0.4636], ["Ge", 0.4548, 0.4705, 0.4548], ["Ge", 0.7799, 0.749, 0.4493], ["Ge", 0.1286, 0.3882, 0.3997], ["Ge", 0.3616, 0.1221, 0.4091], ["Ge", 0.1198, 0.8741, 0.4119], ["Ge", 0.3664, 0.6186, 0.4054], ["Ge", 0.6093, 0.377, 0.4085], ["Ge", 0.882, 0.1238, 0.4136], ["Ge", 0.6347, 0.8505, 0.4056], ["Ge", 0.8882, 0.6238, 0.4016], ["Ge", 0.9994, 0.2496, 0.3605], ["Ge", 0.2437, 0.9955, 0.3612], ["Ge", 0.0051, 0.7559, 0.3582], ["Ge", 0.252, 0.5047, 0.3548], ["Ge", 0.4929, 0.2466, 0.3607], ["Ge", 0.7477, 0.0046, 0.3627], ["Ge", 0.4979, 0.7418, 0.3591], ["Ge", 0.7475, 0.498, 0.3606], ["Ge", 0.125, 0.125, 0.3122], ["Ge", 0.375, 0.375, 0.3122], ["Ge", 0.125, 0.625, 0.3122], ["Ge", 0.375, 0.875, 0.3122], ["Ge", 0.625, 0.125, 0.3122], ["Ge", 0.875, 0.375, 0.3122], ["Ge", 0.625, 0.625, 0.3122], ["Ge", 0.875, 0.875, 0.3122], ["Ge", 0.0, 0.0, 0.2676], ["Ge", 0.25, 0.25, 0.2676], ["Ge", 0.0, 0.5, 0.2676], ["Ge", 0.25, 0.75, 0.2676], ["Ge", 0.5, 0.0, 0.2676], ["Ge", 0.75, 0.25, 0.2676], ["Ge", 0.5, 0.5, 0.2676], ["Ge", 0.75, 0.75, 0.2676], ["Ge", 0.125, 0.375, 0.223], ["Ge", 0.375, 0.125, 0.223], ["Ge", 0.125, 0.875, 0.223], ["Ge", 0.375, 0.625, 0.223], ["Ge", 0.625, 0.375, 0.223], ["Ge", 0.875, 0.125, 0.223], ["Ge", 0.625, 0.875, 0.223], ["Ge", 0.875, 0.625, 0.223], ["Ge", 0.0, 0.25, 0.1784], ["Ge", 0.25, 0.0, 0.1784], ["Ge", 0.0, 0.75, 0.1784], ["Ge", 0.25, 0.5, 0.1784], ["Ge", 0.5, 0.25, 0.1784], ["Ge", 0.75, 0.0, 0.1784], ["Ge", 0.5, 0.75, 0.1784], ["Ge", 0.75, 0.5, 0.1784], ["Ge", 0.125, 0.125, 0.1338], ["Ge", 0.375, 0.375, 0.1338], ["Ge", 0.125, 0.625, 0.1338], ["Ge", 0.375, 0.875, 0.1338], ["Ge", 0.625, 0.125, 0.1338], ["Ge", 0.875, 0.375, 0.1338], ["Ge", 0.625, 0.625, 0.1338], ["Ge", 0.875, 0.875, 0.1338], ["Ge", 0.9986, 0.008, 0.0846], ["Ge", 0.2455, 0.2451, 0.0856], ["Ge", 0.0067, 0.4988, 0.0859], ["Ge", 0.2508, 0.7478, 0.0871], ["Ge", 0.5071, 0.9968, 0.0864], ["Ge", 0.753, 0.2454, 0.086], ["Ge", 0.5044, 0.5014, 0.0878], ["Ge", 0.7508, 0.747, 0.0854], ["Ge", 0.1247, 0.3702, 0.0358], ["Ge", 0.3856, 0.1262, 0.0413], ["Ge", 0.1317, 0.8806, 0.0417], ["Ge", 0.371, 0.614, 0.0415], ["Ge", 0.636, 0.3814, 0.0422], ["Ge", 0.8596, 0.1171, 0.0335], ["Ge", 0.6266, 0.8725, 0.0363], ["Ge", 0.8775, 0.6186, 0.0402], ["Ge", 0.9705, 0.2646, 0.9862], ["Ge", 0.2855, 0.9795, 0.9939], ["Ge", 0.9913, 0.7718, 0.9985], ["Ge", 0.3061, 0.4407, 0.9977], ["Ge", 0.4785, 0.2858, 0.9996], ["Ge", 0.7634, 0.9542, 0.9755], ["Ge", 0.4803, 0.7505, 0.995], ["Ge", 0.7567, 0.4958, 0.9892], ["O", 0.3013, 0.8529, 0.7168], ["Sc", 0.7791, 0.5273, 0.5328], ["Sc", 0.8675, 0.4675, 0.8925], ["Sc", 0.965, 0.2998, 0.5089], ["O", 0.4342, 0.4833, 0.8564], ["O", 0.8331, 0.1498, 0.7932], ["O", 0.2816, 0.2286, 0.8866], ["Sc", 0.224, 0.4863, 0.7464], ["Sc", 0.856, 0.7066, 0.8424], ["O", 0.8742, 0.511, 0.8281], ["O", 0.5357, 0.1563, 0.5876], ["O", 0.5992, 0.5661, 0.8039], ["O", 0.2454, 0.3027, 0.7518], ["O", 0.0125, 0.3279, 0.6654], ["Sc", 0.448, 0.7736, 0.7342], ["Sc", 0.8596, 0.3326, 0.804], ["Sc", 0.2076, 0.6012, 0.6378], ["O", 0.0365, 0.3452, 0.7988], ["O", 0.2401, 0.5356, 0.808], ["Sc", 0.4397, 0.5146, 0.5724], ["Sc", 0.5869, 0.9888, 0.5772], ["O", 0.6209, 0.8107, 0.5561], ["Sc", 0.6493, 0.1562, 0.8107], ["O", 0.8656, 0.857, 0.4815], ["O", 0.0326, 0.7163, 0.8311], ["O", 0.0716, 0.7143, 0.957], ["Sc", 0.0594, 0.5301, 0.8172], ["O", 0.8355, 0.2238, 0.4604], ["Sc", 0.0372, 0.9224, 0.8346], ["Sc", 0.4258, 0.9851, 0.8019], ["O", 0.1413, 0.8883, 0.8854], ["Sc", 0.5979, 0.4292, 0.8454], ["Sc", 0.683, 0.6684, 0.9176], ["Sc", 0.6351, 0.8119, 0.7971], ["O", 0.6815, 0.7599, 0.8593], ["Sc", 0.1096, 0.0939, 0.5575], ["Sc", 0.8879, 0.6664, 0.6265], ["O", 0.6863, 0.4934, 0.8943], ["O", 0.8534, 0.3669, 0.9613], ["O", 0.4148, 0.3395, 0.5775], ["O", 0.4309, 0.908, 0.6005], ["O", 0.6692, 0.9758, 0.6376], ["O", 0.7984, 0.2034, 0.6103], ["O", 0.1608, 0.9339, 0.5719], ["Sc", 0.7275, 0.9287, 0.8813], ["O", 0.054, 0.2806, 0.5679], ["O", 0.2692, 0.5058, 0.6849], ["Sc", 0.7042, 0.2367, 0.9153], ["O", 0.2665, 0.1748, 0.5503], ["O", 0.45, 0.7833, 0.8021], ["O", 0.7772, 0.9262, 0.7164], ["Sc", 0.8798, 0.0511, 0.7458], ["O", 0.1219, 0.26, 0.4825], ["Sc", 0.3779, 0.1891, 0.7389], ["Sc", 0.831, 0.0268, 0.6153], ["O", 0.374, 0.8571, 0.9709], ["Sc", 0.1536, 0.9513, 0.728], ["O", 0.0471, 0.1208, 0.7283], ["Sc", 0.4167, 0.6044, 0.8097], ["Sc", 0.0885, 0.7009, 0.8963], ["O", 0.6387, 0.4858, 0.5714], ["O", 0.5832, 0.2195, 0.868], ["Sc", 0.1472, 0.1274, 0.9], ["O", 0.512, 0.8179, 0.6743], ["O", 0.6226, 0.7166, 0.7392], ["O", 0.0082, 0.9138, 0.77], ["Sc", 0.4334, 0.2054, 0.536], ["O", 0.0548, 0.5695, 0.7443], ["O", 0.4783, 0.0328, 0.5169], ["O", 0.0378, 0.5929, 0.6459], ["O", 0.4712, 0.318, 0.706], ["O", 0.8095, 0.3042, 0.8687], ["O", 0.3959, 0.5878, 0.7457], ["Sc", 0.5156, 0.7296, 0.5097], ["O", 0.2674, 0.0342, 0.9409], ["O", 0.9424, 0.4684, 0.4891], ["O", 0.8116, 0.7228, 0.781], ["O", 0.5386, 0.8712, 0.454], ["O", 0.9108, 0.8981, 0.9792], ["O", 0.3674, 0.3458, 0.4767], ["Sc", 0.8003, 0.8219, 0.5481], ["O", 0.2628, 0.2478, 0.6406], ["O", 0.8552, 0.652, 0.5635], ["O", 0.8804, 0.8905, 0.8572], ["O", 0.6119, 0.2648, 0.5135], ["Sc", 0.9197, 0.3266, 0.6103], ["O", 0.6656, 0.3319, 0.7905], ["O", 0.5294, 0.2317, 0.9488], ["O", 0.6358, 0.0915, 0.4506], ["Sc", 0.2987, 0.8286, 0.5675], ["O", 0.4867, 0.1479, 0.7855], ["Sc", 0.4476, 0.4941, 0.6941], ["O", 0.4308, 0.6939, 0.5645], ["O", 0.0033, 0.0518, 0.5088], ["Sc", 0.3058, 0.8674, 0.9031], ["O", 0.2841, 0.4706, 0.9451], ["Sc", 0.1269, 0.1964, 0.7849], ["Sc", 0.9488, 0.4819, 0.6938], ["Sc", 0.4263, 0.1536, 0.8978], ["Sc", 0.5352, 0.7473, 0.6151], ["O", 0.0876, 0.5191, 0.8799], ["Sc", 0.4541, 0.2362, 0.6412], ["Sc", 0.9667, 0.7438, 0.7401], ["O", 0.8682, 0.6434, 0.9022], ["O", 0.1979, 0.0114, 0.6684], ["Sc", 0.6648, 0.3259, 0.7249], ["O", 0.6033, 0.3361, 0.6373], ["O", 0.2379, 0.7779, 0.6256], ["O", 0.5354, 0.9319, 0.7511], ["O", 0.0463, 0.8376, 0.693], ["O", 0.629, 0.4986, 0.7039], ["O", 0.7082, 0.6777, 0.4927], ["O", 0.6357, 0.9791, 0.8272], ["Sc", 0.2741, 0.5086, 0.8864], ["O", 0.3241, 0.7805, 0.4987], ["O", 0.7106, 0.8444, 0.9379], ["Sc", 0.6623, 0.506, 0.6384], ["O", 0.4469, 0.0868, 0.6811], ["Sc", 0.3588, 0.9288, 0.6621], ["O", 0.8271, 0.4182, 0.7386], ["O", 0.3962, 0.9899, 0.8673], ["O", 0.7633, 0.9919, 0.5599], ["O", 0.6991, 0.6911, 0.6339], ["O", 0.534, 0.678, 0.951], ["O", 0.4848, 0.55, 0.5019], ["Sc", 0.7106, 0.7782, 0.6907], ["Sc", 0.2324, 0.3279, 0.5859], ["O", 0.8385, 0.476, 0.6375], ["O", 0.8319, 0.3613, 0.5501], ["O", 0.1317, 0.6269, 0.4728], ["O", 0.4829, 0.5714, 0.6344], ["O", 0.2588, 0.5061, 0.588], ["O", 0.0393, 0.2052, 0.9415], ["O", 0.8512, 0.6622, 0.6987], ["Sc", 0.6684, 0.2922, 0.5783], ["Sc", 0.7218, 0.5732, 0.7575], ["Sc", 0.6157, 0.0197, 0.7], ["O", 0.7074, 0.1559, 0.7196], ["Sc", 0.0845, 0.8976, 0.6325], ["O", 0.7453, 0.0675, 0.9301], ["O", 0.2717, 0.0572, 0.7681], ["O", 0.0173, 0.0772, 0.6215], ["Sc", 0.1104, 0.1762, 0.6673], ["O", 0.2712, 0.6898, 0.8898], ["O", 0.9097, 0.8475, 0.6098], ["O", 0.0918, 0.0965, 0.8385]]}, "definitions": "The barrier for holes is the channel's valence edge less the insulator's, and that for electrons is the insulator's conduction edge less the channel's. By our own rule, the glass's valence edge passes over one filled level for every 20 anions, which in oxides usually puts it 0.2 to 0.7 eV under the highest, and with nitrogen can put it further. Its conduction edge passes over up to as many empty levels that are spread over fewer than ten atoms.", "run_times": ["r²SCAN and HSE06 on the channel's crystal in our DFT code (8 atoms): 44 s on 16 vCPUs (Intel Xeon).", "melt, quench and vibrations of the glass with PET-MAD, 6 runs (105 atoms): 959 to 2,937 s each on 4 vCPUs (AMD EPYC, Intel Xeon).", "r²SCAN relaxation of the glass in our DFT code, 6 runs (105 atoms): 75 to 466 s each on 16 vCPUs (AMD EPYC, Intel Xeon).", "levels of the glass in our DFT code, once with HSE06 and twice with dielectric-dependent PBE0, 6 runs (105 atoms): 253 to 497 s each on 16 vCPUs (AMD EPYC).", "melt and quench of the insulator on the channel with PET-MAD, 4 runs (234 atoms): 1,037 to 1,738 s each on 16 vCPUs (AMD EPYC).", "r²SCAN dynamics of the stack in our DFT code, 156 runs (234 atoms): 823 to 4,262 s each on 16 vCPUs (AMD EPYC, Intel Xeon).", "r²SCAN relaxation of the stack in our DFT code, 8 runs (234 atoms): 286 to 399 s each on 16 vCPUs (AMD EPYC, Intel Xeon)."]}